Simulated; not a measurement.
{"formula": "Ag2PdF5", "space_group": "Immm", "property": "refractive index and optical absorption", "method": {"name": "r²SCAN by independent particles, moved to HSE06's gap, without excitons, local fields, phonons or spin–orbit coupling", "program": "dft", "known_error": "We have no test on magnets, and in our tests on 54 other crystals with direct gaps over 1.2 eV, it missed the refractive index measured below the gap by 3% on average."}, "notes": ["The onsets share the error of HSE06's gap. In our one test on a magnet of a 4d or 5d metal HSE06's gap was about 2 eV wider than the measured one, and in 44 magnetic insulators of 3d metals it missed by 0.7 eV on average.", "The remaining notes are on the crystal's structure and ground state.", "r²SCAN can choose the wrong magnetic order, or give one to a crystal that really has none."], "caution": "Some of these results are doubtful; see the notes after them.", "structure": {"cell": {"a": 4.191, "b": 5.411, "c": 9.954}, "sites": [["Ag", "4i", 0, 0, 0.3549], ["Pd", "2a", 0, 0, 0], ["F", "2b", 0, 0.5, 0.5], ["F", "8l", 0, 0.2535, 0.1412]], "relaxed_in": "r²SCAN", "starting_structure": "a calculated one from the Alexandria database"}, "values": {"refractive_index_at_long_wavelengths": 2.16, "electronic_permittivity": 4.65, "refractive_index_at_589_nm": 2.51, "refractive_index_at_589_nm_by_polarisation": {"along a": 3.39, "along b": 1.92, "along c": 1.95}, "birefringence_at_long_wavelengths": 0.792, "birefringence_at_589_nm": 1.469, "abbe_number": null, "onset_of_direct_absorption_at_1_per_μm_eV": 2.76, "onset_above_band_gap_eV": 0.36, "onset_of_direct_absorption_at_10_per_μm_eV": 2.79, "direct_absorption_at_589_nm_per_μm": 0, "efficiency_of_an_ideal_solar_cell_0.5_μm_thick_by_direct_absorption_percent": 7.0}, "ground_state": {"method": "r²SCAN", "program": "dft", "energy_above_hull_meV_per_atom": 7, "magnetic_order": "antiferromagnetic"}, "notes_on_the_results": {"notes": ["Every transition is moved up by 1.67 eV, which makes the least direct gap 2.42 eV, as in HSE06. That is also its band gap, to within 0.02 eV.", "The transition across r²SCAN's least direct gap is forbidden or nearly so: its Kane energy 2|p|²/m is under 0.01 eV. The first transition at that point whose mean Kane energy is 1 eV or more lies 0.41 eV higher.", "Direct absorption that is under 1 per μm, but can still matter in a thick piece, begins at the least direct gap of 2.42 eV.", "Some polarisation reaches 1 per μm at 2.76 eV, and at 3.37 eV all of them do, a spread of 0.61 eV. By axis, it is first reached at 2.76 eV along a, 3.26 eV along b and 3.37 eV along c.", "Up to 9 eV, the mean ε₂, smoothed by 0.1 eV, has peaks of 16 at 2.9 eV and 3.5 at 7.8 eV.", "The mean index rises by 0.6610 from 656 to 486 nm, for an Abbe number of 2.3, which doesn't count, since the crystal absorbs at or near those wavelengths.", "Sunlight (AM1.5G) offers 7.4 mA/cm² above the band gap of 2.41 eV, of which a film 500 nm thick on a mirror, with no reflection at its front, absorbs 3.6. With only the radiative loss of a perfect absorber with that gap, a film's efficiency would be 7.0%. That is as uncertain as the absorption near the edge.", "The shift exceeds the gap that it corrects, so the strength of the absorption near the edge is uncertain. Where that absorption is strong, the index is uncertain too, even at long wavelengths. In a magnet one shift for all transitions is crude, and those within an ion's own shell, which colour many such crystals, are missing.", "The remaining notes are on the crystal's structure and ground state.", "The crystal's relaxation began in space group C2/m with 8 atoms in the primitive cell, and ended within 0.03 Å of the higher symmetry of space group Immm.", "The crystal lies 7 meV per atom above another structure of this formula, one from Alexandria in space group C2/c.", "Without a U, the gap in r²SCAN of a compound with moments on an open d shell can be several times too narrow."]}, "run_times": {"this_property": ["HSE06 single point with band energies (16 atoms, 48 k-points, bands at 8 k-points, spin-polarised): 70 s on 16 vCPUs (AMD EPYC).", "r²SCAN single point with independent-particle optics (16 atoms, 400 k-points, 200-point k-mesh for the optics, 150 bands, k·p interpolation between the k-points, spin-polarised): 2.5 min on 16 vCPUs (AMD EPYC).", "r²SCAN single point with independent-particle optics (16 atoms, 400 k-points, 1 k-point for the optics, 31 empty bands, spin-polarised): 71 s on 16 vCPUs (AMD EPYC).", "Together these used 77 vCPU-minutes."]}}